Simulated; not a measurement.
{"formula": "YNi2RuB", "space_group": "P4/mmm", "property": "optical response and colour of a metal", "method": {"name": "r²SCAN", "program": "dft", "known_error": "In our tests on 21 metals, its reflectance near 633 nm missed the measured one by 4 percentage points in the median, but by 19 to 28 in copper, TiN and AuAl₂, and in an earlier test by 38 in VN."}, "notes": ["The spectrum is that of independent particles, without local fields or spin–orbit coupling. The free electrons' damping isn't calculated, but taken as 0.1 eV. The transitions between bands are smeared by 0.1 eV, and their lifetimes, which would smooth peaks and dips, are left out.", "A reflectance is a flat surface's at normal incidence, and the colour is that of its mirror reflection in daylight. They and ε are means over polarisations. The film is free-standing and has that mean ε, and the sunlight is AM1.5G. The sphere is far smaller than the wavelength, and a value for a range is a mean over photon energy. The dip is the lowest clear local minimum from 390 to 750 nm, and its place is only rough.", "The lowest plasmon is taken as the first energy at which ε₁ rises through zero with an ε₂ under 2, or under 5 if that zero is sharp. The strongest peak of energy loss can lie far higher."], "structure": {"cell": {"a": 3.994, "c": 4.137}, "sites": [["Y", "1a", 0, 0, 0], ["Ni", "2e", 0, 0.5, 0.5], ["Ru", "1c", 0.5, 0.5, 0], ["B", "1d", 0.5, 0.5, 0.5]], "relaxed_in": "r²SCAN", "starting_structure": "a calculated one from the Alexandria database"}, "values": {"unscreened_plasma_energy_of_free_electrons_eV": 2.17, "least_unscreened_plasma_energy_over_polarisations_eV": 1.86, "polarisation_of_plasmon_and_onset": "along c", "lowest_plasmon_eV": 6.55, "interband_onset_eV": null, "reflectance_percent": {"450 nm": 52, "550 nm": 56, "633 nm": 57, "650 nm": 56}, "permittivity_at_633_nm": {"ε1": 5.5, "ε2": 30}, "dip_in_reflectance": {"wavelength_nm": 700, "reflectance_percent": 53}, "interband_ε2": {"0.5 eV": 21, "0.75 eV": 39, "1 eV": 36, "1.25 eV": 32, "1.5 eV": 29, "2 eV": 29, "3 eV": 14, "5 eV": 8.2}, "colour_CIELAB": {"L*": 80, "a*": 0, "b*": 4, "C*": 4}, "sunlight_absorbed_by_an_opaque_piece_percent": 44, "daylight_through_a_10_nm_film_percent": 19, "width_of_hyperbolic_range_eV": 0.0, "absorption_of_a_small_sphere_in_water_um2_per_um3": {"400 to 700 nm": 14, "700 to 1350 nm": 3.9}, "mean_interband_ε2_from_800_to_2500_nm": 33}, "ground_state": {"method": "r²SCAN", "program": "dft", "energy_above_hull_meV_per_atom": 28, "magnetic_order": "none"}, "notes_on_the_results": {"notes": ["The free electrons' plasma energy is 2.17 eV (1.9 across c and 2.7 along c). The plasmon is given for light polarised along c, where the crystal conducts best. That polarisation's ε₁ first rises through zero at 0.36 eV, but with an ε₂ of 50 that is too damped to count as a plasmon. The lowest zero that is sharp, or has little loss, is the plasmon at 6.55 eV. By axis, the lowest plasmons are: none under 8 eV (a zero at 0.27 eV is too damped) across c and 6.55 eV (a zero at 0.36 eV is too damped) along c.", "Up to 8 eV, the mean ε₂ of the transitions between bands has local peaks of 39 at 0.8 eV, 8.6 at 5.2 eV and 9.4 at 7.5 eV. For light polarised along c, the ε₂ of the transitions between bands is already over 1 at 0.3 eV, the lowest energy that is looked at, so no onset is given. A clear window, in which it stays under 1 just above the plasmon, is looked for only where the plasmon lies under 5 eV.", "At 633 nm, depending on the polarisation, it reflects 59% across c and 54% along c, a contrast of 5 points.", "Between 0.5 and 5 eV, a small sphere of it in water absorbs with its most prominent peak at 4.36 eV, where its cross-section for each volume is 59 μm² per μm³ and ε is −2.2 + 7.3i for the polarisation that absorbs most. The sphere's plasmon needs ε₁ near −3.5 and a small ε₂.", "From 5.36 eV to 6.05 eV, ε₁ is negative for one polarisation and positive for another, and that is the widest of several such stretches. But to count as hyperbolic it has to be larger in size than ε₂ in both, and no such range is 0.05 eV wide. Within that stretch it comes nearest at 5.68 eV, where ε is 1.8 + 7.9i across c and −1.9 + 8.6i along c."]}, "run_times": {"this_property": ["r²SCAN single point with independent-particle optics (5 atoms, 864 k-points, 77 bands, k·p interpolation between the k-points): 44 s on 4 vCPUs (AMD EPYC)."]}}